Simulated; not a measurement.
{"title": "Selective deposition: binding and first reactions of HfCl₄ [hafnium tetrachloride] on Si₀.₅Ge₀.₅(100)-(2×1), with one H on each dimer atom", "notation": "A star marks what is bound to the surface.", "series": [{"series": "Selective deposition: HfCl₄ [hafnium tetrachloride] on each surface", "what_changes": "the surface"}, {"series": "Selective deposition: each precursor on Si₀.₅Ge₀.₅(100)-(2×1), with one H on each dimer atom", "what_changes": "the precursor"}], "method": {"slab": "The slab was cut from the bulk crystal, with 7 atomic layers and an H-capped back. The lowest 2 layers and their H are held. For this record DFT relaxed all but the 32 held atoms of the slab's 80 (Ge₂₈Si₂₈H₂₄), in a periodic cell of 11.07 by 11.07 Å at 90° (1.22 nm²) that is 30 Å high.", "dft": "Plane-wave PAW DFT, with a cutoff of 510 eV (around which the plane waves fade out), a 2×2 mesh of k-points shifted from Γ by 0.5 and 0.5 of a step, Gaussian smearing of 0.01 eV and a dipole correction. Each gas is one molecule in a box, at the same cutoff. Structures were converged on r²SCAN+rVV10's own forces, to 0.03 eV/Å unless a doubt says otherwise, by our optimiser, in which a learned potential only chooses the next point. Each energy is then a single point with a search for lower electronic states, magnetic ones included. The values in HSE06-D3(BJ), optB88-vdW, rev-vdW-DF2 and ωB97M-V are such single points on r²SCAN+rVV10's structures, and not those methods' own minima or saddles.", "search_for_poses": "Poses of the whole molecule were proposed by the learned potential PET-MAD-S 1.6.0 and another learned potential, from 208 starts and by brief heating. DFT relaxed 6 of the lowest. The bound state is the lowest that stayed whole, of those and of the reactions' own starts, and a lower one may exist.", "search_for_reactions": "The sorts of reaction were chosen by rule, from the molecule's groups and the face's sites. Each was searched with the potential PET-MAD (PET-MAD-S 1.6, learned from r²SCAN without spin), with D3(BJ) added, from many docked starts at a few sites of each kind and from the lowest poses, by climbing from half-made bonds and by driving them. A second search with a learned potential proposed further paths. DFT followed the likeliest paths of the likeliest sorts, going by their tops and by how firmly their products are held. A product is its own path's, and a lower one may lie at another site. A saddle has a negative curvature in DFT, and was followed down on both sides. No barrier was searched for between the gas, the bound state and a path's own start. A lower path, or another reaction altogether, may exist.", "warnings": "The optimiser's points go through the program's interface for dynamics, which can warn of a trajectory's energy whenever the search jumps to an unrelated structure. A real change of electronic state at a given structure shows against its single point, and is then listed as a doubt.", "states": "All of these are r²SCAN+rVV10's, unless a key names another method. An atom's number is its place in the cell, and a bonded neighbour is any atom within about 1.3 times the sum of the covalent radii, which at a saddle can be a mere contact. Energies count from the surface before the step, with any arriving gas far away. An imaginary wavenumber is from DFT's curvature along a direction that the optimiser's model gave, so its size is a lower limit. Bader's charges are left out where their basins were doubtful, and on a slab with covalent bonds between like atoms, where their signs can mislead. Löwdin's are on another scale, and are too positive by the electrons that their orbitals miss, as their mean shows. A slab's gap and edges are those of the whole thin slab at its k-points, surface states and underside included, so they aren't the material's own. Those points omit Γ, so they can overstate even the slab's gap, and serve only to compare states. Where a molecule has no bound empty level, its LUMO is a state of its box. The dipole is the whole cell's, and is positive where its positive end is on top. Lists of vibrations hold the other atoms still, and so can give a smaller imaginary one. Positions are those of the molecule and the atoms that hold it, with the vacuum along +z."}, "known_errors": ["This method's transition states missed our check against measurements: r²SCAN+rVV10 put 18 of 19, mostly of small molecules on silicon and metals, lower against the gas than experiments do, and was off by 0.38 eV on average (76% of their mean size, or 3.7 decades in a rate at 250 °C), and rev-vdW-DF2 by 0.30 eV (59%). A second check judged r²SCAN+rVV10's mean errors by pass marks that we fixed beforehand. Its measurements are mostly of small molecules, and its desorptions mostly of weakly bound ones, near 200 K. The 55 free-energy barriers to desorption from metals were 22% off, mostly too high, which passes, but is no better than guessing one value for all (rev-vdW-DF2 was 30% off, mostly too low, and misses). Without Au and Ag r²SCAN+rVV10's error is 32%, which would miss. The 31 on bare oxides and graphite were 18% off, which passes (rev-vdW-DF2 was 29% off, and misses). The 20 prefactors of desorption were 1.5 decades off, mostly too high, which only just passes, but is no better than guessing one value for all. The 16 free-energy barriers to a first reaction on metals were 26% off, mostly too low, which misses (rev-vdW-DF2 was 26% off, mostly too low, and misses). The 14 free-energy barriers to a layer's decomposition on metals were 51% off, mostly too high, which misses, and is no better than guessing one value for all (rev-vdW-DF2 was 50% off, and misses). The worst was four times too high, in a perfect layer that left its fragments no free site, and 3 more layers gave no value. The 10 chances that a precursor reacts at a collision were 4.2 decades off, too high in 8, which misses, and is no better than guessing one value for all (rev-vdW-DF2 was 4.0 decades off, too high in 8, and misses). About half of those references are our estimates from the dose that saturates a face, whereas the calculation is for its best site. The 12 chances that H₂ or CH₄ reacts at a collision with a metal were 1.6 decades off, too high in 12, which passes (rev-vdW-DF2 was 1.0 decades off, too high in 10, and passes). The 43 full layers' densities were 27% off, which misses. On metals the outcome was right for 42 of 43 molecules that react on heating, and 18 of 27 that leave whole, which misses. Another 5 of its slowest cases hadn't ended. No rate was checked for a precursor of Mo, Ru or Hf, on a native oxide, or for any precursor on a layer.", "In r²SCAN+rVV10, 39 bound states moved by 0.02 eV on average (1% of the binding), and by 0.2 eV at most. The tops of 34 fastest reactions moved by 0.11 eV (11% of the barrier): four were lower by 0.1 to 0.5 eV, and three were higher, the worst by 0.8 and 1.2 eV. Once a slower reaction's top fell by 0.5 eV, which made it the fastest. Both searches share their potentials and their rules for sites, so they can miss the same path.", "Outside the rates, energies are electronic ones, extrapolated to no smearing, with no zero-point, thermal or entropy terms and no spin–orbit coupling. They hold for this slab and coverage, and the slab's size wasn't varied for this case.", "The face is one ideal slab, without steps, defects or impurities other than any that its description names, and it carries one such molecule in each cell.", "These are calculated steps on ideal slabs, and no forecast of whether or where a film grows, even where the methods agree. A rule that we built on such steps called 22 of 50 published cases of selective deposition rightly (44%), where always saying “no selectivity” gets 25.", "Our H-terminated SiGe(100) is taken to keep all its H, but a dimer's loss of H₂ costs only 1.7 eV on average in r²SCAN+rVV10. So a hot face has some bare dimers, whose reactions are left out, and can outweigh those that are given."], "doubts": ["The alloy is one random arrangement, with each layer half Ge and every dimer Si–Ge, whereas Ge gathers at a real face."], "binding": {"value": {"quantity": "adsorption energy, which is negative where it binds. With its sign turned it's the barrier to desorption, if none lies in the way of adsorption", "eV": {"r²SCAN+rVV10": -0.51, "HSE06-D3(BJ)": -0.74, "optB88-vdW": -0.6, "rev-vdW-DF2": -0.44, "ωB97M-V": -0.63}, "agreement": "The slab's 5 methods with dispersion agree on the sign, and span 0.30 eV, or 59% of r²SCAN+rVV10's value."}, "relaxed_poses_above_the_lowest_in_r²SCAN+rVV10_eV": "0.00, 0.00, 0.01, 0.01, 0.09, 0.09. These are the relaxations' own energies, before any search for a lower magnetic state.", "held_by": "no bond or hydrogen bond, going by distances", "shortest_distances_Å": {"its Hf to the face's H": 2.31}, "states": {"the surface alone": {"bonded_neighbours_Å": {"Ge56": "H80 1.54, Si48 2.40, Si51 2.44, Ge41 2.44", "H80": "Ge56 1.54"}, "loewdin_charges_e": {"Ge56": 0.05, "H80": -0.01, "mean of all atoms": 0.03}, "gap_eV": {"r²SCAN+rVV10": 1.68, "HSE06-D3(BJ)": 2.07}, "band_edges_from_the_vacuum_eV": {"r²SCAN+rVV10": {"highest_filled": -5.06, "lowest_empty": -3.38}, "HSE06-D3(BJ)": {"highest_filled": -5.27, "lowest_empty": -3.2}}, "dipole_e_Å": 0.01}, "the free molecule": {"bonded_neighbours_Å": {"Hf81": "Cl85 2.30, Cl82 2.30, Cl84 2.30, Cl83 2.30"}, "loewdin_charges_e": {"Hf81": 1.18, "mean of all atoms": 0.04}, "homo_lumo_gap_eV": {"r²SCAN+rVV10": 5.88, "HSE06-D3(BJ)": 6.82}}, "the bound molecule": {"bonded_neighbours_Å": {"Ge56": "H80 1.57, Si48 2.40, Si51 2.44, Ge41 2.44", "H80": "Ge56 1.57, Hf81 2.31", "Hf81": "Cl84 2.31, Cl83 2.31, Cl85 2.32, Cl82 2.32, H80 2.31"}, "loewdin_charges_e": {"Ge56": 0.1, "H80": -0.11, "Hf81": 1.13, "mean of all atoms": 0.03}, "gap_eV": {"r²SCAN+rVV10": 1.67, "HSE06-D3(BJ)": 2.06}, "dipole_e_Å": -0.26}}, "vibrations": {"method": "r²SCAN+rVV10, harmonic, with imaginary wavenumbers written as negative", "moving_atoms": "HCl4Hf", "zero_point_energy_less_the_reactants_eV": 0.01, "wavenumbers_per_cm": [1900, 616, 579, 385, 381, 374, 366, 124, 120, 113, 104, 100, 60, 50, 49, 35, 18, 12]}, "positions_Å": "Ge41 4.24 4.10 13.94; Si48 1.44 1.28 13.83; Si51 5.01 0.44 15.11; Ge56 3.29 2.17 15.08; H80 2.88 2.51 16.56; Hf81 1.79 3.70 18.21; Cl82 2.83 5.44 17.08; Cl83 3.21 2.27 19.33; Cl84 0.71 4.82 19.91; Cl85 0.02 2.68 17.10"}, "reactions": [{"sort": "a swap of its Cl for the hydrogen of the face's Si–H", "equation": "Si–H* + HfCl₄ → Si–Cl* + HfHCl₃", "reacting_bonds": {"where_the_path's_search_began": "at a SiH bonded to three Ge", "bonds_to_form": ["Si53–Cl83", "Hf81–H77"], "bonds_to_break": ["Si53–H77"], "bonds_free_to_break_or_stay": ["Hf81–Cl83"]}, "outcome": "One saddle was found on the path.", "values": [{"quantity": "barrier, from the bound molecule to the highest saddle", "eV": {"r²SCAN+rVV10": 1.16, "HSE06-D3(BJ)": 1.14, "optB88-vdW": 1.14, "rev-vdW-DF2": 1.09, "ωB97M-V": 1.24}, "agreement": "The slab's 5 methods with dispersion span 0.15 eV, or 13% of r²SCAN+rVV10's value."}, {"quantity": "energy of the highest saddle, from the reactants apart", "eV": {"r²SCAN+rVV10": 0.65, "HSE06-D3(BJ)": 0.39, "optB88-vdW": 0.53, "rev-vdW-DF2": 0.64, "ωB97M-V": 0.61}, "agreement": "The slab's 5 methods with dispersion agree on the sign, and span 0.26 eV, or 40% of r²SCAN+rVV10's value."}, {"quantity": "reaction energy with all the products on the surface, from the reactants apart", "eV": {"r²SCAN+rVV10": 0.52, "HSE06-D3(BJ)": 0.25, "optB88-vdW": 0.42, "rev-vdW-DF2": 0.55, "ωB97M-V": 0.35}, "agreement": "The slab's 5 methods with dispersion agree on the sign, and span 0.30 eV, or 58% of r²SCAN+rVV10's value."}, {"quantity": "reaction energy with the by-product in the gas, from the reactants apart", "eV": {"r²SCAN+rVV10": 1.18, "HSE06-D3(BJ)": 1.08, "optB88-vdW": 1.09, "rev-vdW-DF2": 1.1, "ωB97M-V": 1.07}, "agreement": "The slab's 5 methods with dispersion agree on the sign, and span 0.11 eV, or 9% of r²SCAN+rVV10's value."}, {"quantity": "desorption energy of the by-product, which includes the surface's relaxation afterwards, with no barrier searched for", "eV": {"r²SCAN+rVV10": 0.66, "HSE06-D3(BJ)": 0.83, "optB88-vdW": 0.67, "rev-vdW-DF2": 0.56, "ωB97M-V": 0.72}, "agreement": "The slab's 5 methods with dispersion agree on the sign, and span 0.27 eV, or 41% of r²SCAN+rVV10's value."}], "states": [{"state": "the path's start", "is": "a minimum", "energy_eV": -0.45, "lengths_Å": {"Si53–Cl83": 3.89, "Hf81–H77": 2.28, "Si53–H77": 1.51, "Hf81–Cl83": 2.32}, "bonded_neighbours_Å": {"Si53": "H77 1.51, Ge46 2.38, Ge45 2.39, Ge50 2.44", "H77": "Si53 1.51, Hf81 2.28", "Hf81": "H77 2.28, Cl84 2.30, Cl82 2.32, Cl85 2.32, Cl83 2.32", "Cl83": "Hf81 2.32"}, "loewdin_charges_e": {"Si53": 0.28, "H77": -0.14, "Hf81": 1.14, "Cl83": -0.27, "mean of all atoms": 0.03}, "gap_eV": {"r²SCAN+rVV10": 1.67, "HSE06-D3(BJ)": 2.06}, "dipole_e_Å": -0.28}, {"state": "the saddle", "is": "a saddle", "energy_eV": 0.65, "lengths_Å": {"Si53–Cl83": 2.22, "Hf81–H77": 1.88, "Si53–H77": 2.01, "Hf81–Cl83": 2.62}, "angles_deg": {"H77–Si53–Cl83": 75, "Hf81–Cl83–Si53": 86, "Si53–H77–Hf81": 118, "Cl83–Hf81–H77": 68}, "imaginary_wavenumber_per_cm": 36, "bonded_neighbours_Å": {"Si53": "Cl83 2.22, Ge46 2.38, Ge45 2.43, Ge50 2.47", "H77": "Hf81 1.88", "Hf81": "H77 1.88, Cl84 2.31, Cl82 2.32, Cl85 2.33, Cl83 2.62", "Cl83": "Si53 2.22, Hf81 2.62"}, "loewdin_charges_e": {"Si53": 0.39, "H77": -0.24, "Hf81": 1.1, "Cl83": -0.17, "mean of all atoms": 0.03}, "gap_eV": {"r²SCAN+rVV10": 1.65, "HSE06-D3(BJ)": 2.05}, "dipole_e_Å": -0.38}, {"state": "the path's end", "is": "a minimum", "energy_eV": 0.52, "lengths_Å": {"Si53–Cl83": 2.14, "Hf81–H77": 1.85, "Si53–H77": 2.82, "Hf81–Cl83": 2.81}, "bonded_neighbours_Å": {"Si53": "Cl83 2.14, Ge46 2.37, Ge45 2.38, Ge50 2.44", "H77": "Hf81 1.85", "Hf81": "H77 1.85, Cl84 2.31, Cl82 2.32, Cl85 2.36, Cl83 2.81, Ge50 3.38", "Cl83": "Si53 2.14, Hf81 2.81"}, "loewdin_charges_e": {"Si53": 0.4, "H77": -0.3, "Hf81": 1.07, "Cl83": -0.16, "mean of all atoms": 0.03}, "gap_eV": {"r²SCAN+rVV10": 1.66, "HSE06-D3(BJ)": 2.06}, "dipole_e_Å": -0.58, "other_bonds_since_the_reactants": "Ge50–Hf81 formed"}, {"state": "the surface after the step", "is": "a minimum", "lengths_Å": {"Si53–Cl83": 2.08}, "bonded_neighbours_Å": {"Si53": "Cl83 2.08, Ge46 2.38, Ge45 2.39, Ge50 2.45", "Cl83": "Si53 2.08"}, "loewdin_charges_e": {"Si53": 0.44, "Cl83": -0.24, "mean of all atoms": 0.03}, "gap_eV": {"r²SCAN+rVV10": 1.66, "HSE06-D3(BJ)": 2.05}, "band_edges_from_the_vacuum_eV": {"r²SCAN+rVV10": {"highest_filled": -5.25, "lowest_empty": -3.59}, "HSE06-D3(BJ)": {"highest_filled": -5.47, "lowest_empty": -3.41}}, "dipole_e_Å": -0.11}, {"state": "the leaving gas", "is": "a molecule of HfHCl₃", "lengths_Å": {"Hf81–H77": 1.81}, "bonded_neighbours_Å": {"H77": "Hf81 1.81", "Hf81": "H77 1.81, Cl85 2.30, Cl82 2.30, Cl84 2.30"}, "loewdin_charges_e": {"H77": -0.25, "Hf81": 1.19, "mean of all atoms": 0.04}, "homo_lumo_gap_eV": {"r²SCAN+rVV10": 5.35, "HSE06-D3(BJ)": 6.31}}], "vibrations_at_its_top": {"method": "r²SCAN+rVV10, harmonic, with imaginary wavenumbers written as negative", "moving_atoms": "HCl4HfSi", "zero_point_energy_less_the_reactants_eV": -0.01, "wavenumbers_per_cm": [1537, 858, 685, 397, 382, 370, 368, 353, 288, 212, 163, 121, 120, 103, 94, 64, 47, 34, 30, 7, -29]}, "positions_Å": {"the saddle": "Ge45 9.65 4.27 13.84; Ge46 12.41 7.01 13.92; Ge50 8.75 7.77 15.11; Si53 10.57 6.11 15.12; H77 11.15 7.42 16.53; Hf81 10.78 7.01 18.33; Cl82 10.55 9.28 18.73; Cl83 11.13 4.86 16.87; Cl84 12.59 6.43 19.63; Cl85 8.73 6.15 19.01", "the surface after the step": "Ge45 9.63 4.23 13.84; Ge46 12.37 6.99 13.92; Ge50 8.79 7.79 15.12; Si53 10.52 6.06 15.10; Cl83 11.01 5.49 17.04"}}, {"sort": "a swap of its Cl for the hydrogen of the face's Ge–H", "equation": "Ge–H* + HfCl₄ → Ge–Cl* + HfHCl₃", "reacting_bonds": {"where_the_path's_search_began": "at a GeH bonded to two Ge and one Si", "bonds_to_form": ["Ge52–Cl83", "Hf81–H76"], "bonds_to_break": ["Ge52–H76"], "bonds_free_to_break_or_stay": ["Hf81–Cl83"]}, "outcome": "One saddle was found on the path.", "values": [{"quantity": "barrier, from the bound molecule to the highest saddle", "eV": {"r²SCAN+rVV10": 1.21, "HSE06-D3(BJ)": 1.22, "optB88-vdW": 1.09, "rev-vdW-DF2": 1.08, "ωB97M-V": 1.35}, "agreement": "The slab's 5 methods with dispersion span 0.27 eV, or 22% of r²SCAN+rVV10's value."}, {"quantity": "energy of the highest saddle, from the reactants apart", "eV": {"r²SCAN+rVV10": 0.7, "HSE06-D3(BJ)": 0.47, "optB88-vdW": 0.49, "rev-vdW-DF2": 0.63, "ωB97M-V": 0.72}, "agreement": "The slab's 5 methods with dispersion agree on the sign, and span 0.25 eV, or 36% of r²SCAN+rVV10's value."}, {"quantity": "reaction energy with all the products on the surface, from the reactants apart", "eV": {"r²SCAN+rVV10": 0.53, "HSE06-D3(BJ)": 0.25, "optB88-vdW": 0.38, "rev-vdW-DF2": 0.52, "ωB97M-V": 0.41}, "agreement": "The slab's 5 methods with dispersion agree on the sign, and span 0.28 eV, or 53% of r²SCAN+rVV10's value."}, {"quantity": "reaction energy with the by-product in the gas, from the reactants apart", "eV": {"r²SCAN+rVV10": 1.35, "HSE06-D3(BJ)": 1.24, "optB88-vdW": 1.2, "rev-vdW-DF2": 1.23, "ωB97M-V": 1.26}, "agreement": "The slab's 5 methods with dispersion agree on the sign, and span 0.15 eV, or 11% of r²SCAN+rVV10's value."}, {"quantity": "desorption energy of the by-product, which includes the surface's relaxation afterwards, with no barrier searched for", "eV": {"r²SCAN+rVV10": 0.82, "HSE06-D3(BJ)": 0.99, "optB88-vdW": 0.82, "rev-vdW-DF2": 0.71, "ωB97M-V": 0.86}, "agreement": "The slab's 5 methods with dispersion agree on the sign, and span 0.28 eV, or 34% of r²SCAN+rVV10's value."}], "states": [{"state": "the saddle", "is": "a saddle", "energy_eV": 0.7, "lengths_Å": {"Ge52–Cl83": 2.45, "Hf81–H76": 1.88, "Ge52–H76": 2.05, "Hf81–Cl83": 2.56}, "angles_deg": {"H76–Ge52–Cl83": 71, "Hf81–Cl83–Ge52": 84, "Ge52–H76–Hf81": 118, "Cl83–Hf81–H76": 71}, "imaginary_wavenumber_per_cm": 59, "bonded_neighbours_Å": {"Ge52": "Ge44 2.44, Ge45 2.48, Cl83 2.45, Si49 2.49", "H76": "Hf81 1.88", "Hf81": "H76 1.88, Cl85 2.31, Cl82 2.33, Cl84 2.33, Cl83 2.56", "Cl83": "Ge52 2.45, Hf81 2.56"}, "loewdin_charges_e": {"Ge52": 0.25, "H76": -0.23, "Hf81": 1.1, "Cl83": -0.23, "mean of all atoms": 0.03}, "gap_eV": {"r²SCAN+rVV10": 1.54, "HSE06-D3(BJ)": 1.96}, "dipole_e_Å": -0.57}, {"state": "the path's end", "is": "a minimum", "energy_eV": 0.53, "lengths_Å": {"Ge52–Cl83": 2.28, "Hf81–H76": 1.86, "Ge52–H76": 2.76, "Hf81–Cl83": 2.72}, "bonded_neighbours_Å": {"Ge52": "Cl83 2.28, Ge44 2.43, Ge45 2.44, Si49 2.44", "H76": "Hf81 1.86", "Hf81": "H76 1.86, H73 2.32, Cl85 2.31, Cl82 2.33, Cl84 2.36, Cl83 2.72, Si49 3.32", "Cl83": "Ge52 2.28, Hf81 2.72"}, "loewdin_charges_e": {"Ge52": 0.27, "H76": -0.29, "Hf81": 1.07, "Cl83": -0.19, "mean of all atoms": 0.03}, "gap_eV": {"r²SCAN+rVV10": 1.66, "HSE06-D3(BJ)": 2.05}, "dipole_e_Å": -0.67, "other_bonds_since_the_reactants": "Si49–Hf81 and H73–Hf81 formed"}, {"state": "the surface after the step", "is": "a minimum", "lengths_Å": {"Ge52–Cl83": 2.19}, "bonded_neighbours_Å": {"Ge52": "Cl83 2.19, Ge44 2.44, Ge45 2.45, Si49 2.46", "Cl83": "Ge52 2.19"}, "loewdin_charges_e": {"Ge52": 0.29, "Cl83": -0.27, "mean of all atoms": 0.03}, "gap_eV": {"r²SCAN+rVV10": 1.66, "HSE06-D3(BJ)": 2.05}, "band_edges_from_the_vacuum_eV": {"r²SCAN+rVV10": {"highest_filled": -5.39, "lowest_empty": -3.73}, "HSE06-D3(BJ)": {"highest_filled": -5.61, "lowest_empty": -3.56}}, "dipole_e_Å": -0.22}]}, {"sort": "exchange of its Cl with the face's Ge–H", "equation": "Ge–H* + HfCl₄ → Ge–HfCl₃* + HCl", "reacting_bonds": {"where_the_path's_search_began": "at a GeH bonded to two Ge and one Si, with that group's own hydrogen", "bonds_to_form": ["H76–Cl83", "Hf81–Ge52"], "bonds_to_break": ["Ge52–H76"], "bonds_free_to_break_or_stay": ["Hf81–Cl83"]}, "outcome": "One saddle was found on the path.", "values": [{"quantity": "barrier, from the bound molecule to the highest saddle", "eV": {"r²SCAN+rVV10": 1.45, "HSE06-D3(BJ)": 1.42, "optB88-vdW": 1.43, "rev-vdW-DF2": 1.37, "ωB97M-V": 1.63}, "agreement": "The slab's 5 methods with dispersion span 0.26 eV, or 18% of r²SCAN+rVV10's value."}, {"quantity": "energy of the highest saddle, from the reactants apart", "eV": {"r²SCAN+rVV10": 0.94, "HSE06-D3(BJ)": 0.68, "optB88-vdW": 0.83, "rev-vdW-DF2": 0.93, "ωB97M-V": 1.0}, "agreement": "The slab's 5 methods with dispersion agree on the sign, and span 0.32 eV, or 34% of r²SCAN+rVV10's value."}, {"quantity": "reaction energy with all the products on the surface, from the reactants apart", "eV": {"r²SCAN+rVV10": 0.76, "HSE06-D3(BJ)": 0.46, "optB88-vdW": 0.62, "rev-vdW-DF2": 0.75, "ωB97M-V": 0.72}, "agreement": "The slab's 5 methods with dispersion agree on the sign, and span 0.30 eV, or 39% of r²SCAN+rVV10's value."}, {"quantity": "reaction energy with the by-product in the gas, from the reactants apart", "eV": {"r²SCAN+rVV10": 1.17, "HSE06-D3(BJ)": 0.88, "optB88-vdW": 1.01, "rev-vdW-DF2": 1.09, "ωB97M-V": 1.13}, "agreement": "The slab's 5 methods with dispersion agree on the sign, and span 0.29 eV, or 25% of r²SCAN+rVV10's value."}, {"quantity": "desorption energy of the by-product, which includes the surface's relaxation afterwards, with no barrier searched for", "eV": {"r²SCAN+rVV10": 0.42, "HSE06-D3(BJ)": 0.41, "optB88-vdW": 0.4, "rev-vdW-DF2": 0.34, "ωB97M-V": 0.41}, "agreement": "The slab's 5 methods with dispersion agree on the sign, and span 0.08 eV, or 19% of r²SCAN+rVV10's value."}], "states": [{"state": "the saddle", "is": "a saddle", "energy_eV": 0.94, "lengths_Å": {"H76–Cl83": 1.39, "Hf81–Ge52": 2.77, "Ge52–H76": 2.13, "Hf81–Cl83": 2.73}, "angles_deg": {"Ge52–H76–Cl83": 156, "Hf81–Cl83–H76": 66, "H76–Ge52–Hf81": 60, "Cl83–Hf81–Ge52": 78}, "imaginary_wavenumber_per_cm": 226, "bonded_neighbours_Å": {"Ge52": "Si49 2.46, Ge44 2.48, Ge45 2.49, Hf81 2.77", "H76": "Cl83 1.39", "Hf81": "Cl84 2.32, Cl82 2.32, Cl85 2.32, Cl83 2.73, Ge52 2.77", "Cl83": "H76 1.39, Hf81 2.73"}, "loewdin_charges_e": {"Ge52": -0.28, "H76": 0.2, "Hf81": 1.09, "Cl83": -0.11, "mean of all atoms": 0.03}, "gap_eV": {"r²SCAN+rVV10": 1.69, "HSE06-D3(BJ)": 2.08}, "dipole_e_Å": -0.22}, {"state": "the path's end", "is": "a minimum", "energy_eV": 0.76, "lengths_Å": {"H76–Cl83": 1.32, "Hf81–Ge52": 2.69, "Ge52–H76": 3.58, "Hf81–Cl83": 2.84}, "bonded_neighbours_Å": {"Ge52": "Ge45 2.46, Ge44 2.47, Si49 2.46, Hf81 2.69", "H76": "Cl83 1.32", "Hf81": "Cl82 2.31, Cl84 2.32, Cl85 2.33, Cl83 2.84, Ge52 2.69", "Cl83": "H76 1.32, Hf81 2.84"}, "loewdin_charges_e": {"Ge52": -0.26, "H76": 0.25, "Hf81": 1.07, "Cl83": -0.07, "mean of all atoms": 0.03}, "gap_eV": {"r²SCAN+rVV10": 1.67, "HSE06-D3(BJ)": 2.07}, "dipole_e_Å": -0.15}, {"state": "the surface after the step", "is": "a minimum", "lengths_Å": {"Hf81–Ge52": 2.65}, "bonded_neighbours_Å": {"Ge52": "Ge45 2.46, Ge44 2.46, Si49 2.47, Hf81 2.65", "Hf81": "Cl85 2.30, Cl84 2.30, Cl82 2.31, Ge52 2.65"}, "loewdin_charges_e": {"Ge52": -0.28, "Hf81": 1.1, "mean of all atoms": 0.03}, "gap_eV": {"r²SCAN+rVV10": 1.66, "HSE06-D3(BJ)": 2.07}, "band_edges_from_the_vacuum_eV": {"r²SCAN+rVV10": {"highest_filled": -5.15, "lowest_empty": -3.5}, "HSE06-D3(BJ)": {"highest_filled": -5.36, "lowest_empty": -3.29}}, "dipole_e_Å": -0.05}]}], "other_sorts_that_were_searched": [{"sort": "exchange of its Cl with the face's Si–H", "equation": "Si–H* + HfCl₄ → Si–HfCl₃* + HCl", "outcome": "The potential ranked it behind those above, so DFT didn't follow it."}, {"sort": "scission of its Hf–Cl bond", "equation": "HfCl₄ → HfCl₃* + Cl*", "outcome": "The potential ranked it behind those above, so DFT didn't follow it."}], "rates": {"about": "Rates are by transition-state theory, from each named method's energies on r²SCAN+rVV10's structures, with a value for each temperature. The spread is the range of the methods' logarithms. rev-vdW-DF2 and optB88-vdW are close kin, so their agreement shows little. Gases are ideal, with their translation, rigid rotation, symmetry number and spin. Calculated vibrations are r²SCAN+rVV10's harmonic ones, of the whole molecule and of the surface's light atoms that it engages. A small imaginary one counts as real, and any under 50 cm⁻¹ is raised to that. Estimated vibrations come from a rule of ours, which turns a gas's rigid motions into soft vibrations and is fitted to calculated ones, so their prefactors are only typical ones. On 919 calculated states, most of them outside that fit, it misses the free energy's thermal part by 12% on average (about 13-fold in a rate at 280 °C), and by far more with bulky ligands, so it's shifted to match a like calculated state where there is one. Every site is taken to cover 0.2 nm², to match the calculated one, to ignore its neighbours and to trap each molecule that strikes it while it's empty. Desorption follows from that by detailed balance. “At once” marks a constant over kT/h, about 10¹³ s⁻¹, where this theory fails and no spread is given. A reaction's rate is how fast an unreacted site is converted for good, if that were its only reaction. A product can fall back until its by-product leaves, or until a further step uses it up, which is assumed to take a second. Only the time that a site spends unreacted is counted, so a rate can exceed that step's. The rate includes the wait for a molecule, so it can't exceed the collisions, and methods that all reach that limit may still differ on the barrier. Tunnelling, other conformers and a weakly bound molecule's free gliding are left out, so the spread isn't the whole error. These are single steps on an ideal face, and not rates of growth.", "celsius": [150, 250, 350, 450], "gas_pressure_Pa": 10, "log10_collisions_with_a_site_per_second": [4.2, 4.1, 4.1, 4.0], "the_whole_molecule": {"vibrations": "calculated", "entropy_of_adsorption_J_per_mol_K_at_250_C_and_1_bar": -160, "desorption": {"log10_prefactor_per_second_at_250_C": 16.3, "arrhenius_activation_energy_eV_at_250_C": {"r²SCAN+rVV10": 0.4, "rev-vdW-DF2": 0.34, "optB88-vdW": 0.5, "HSE06-D3(BJ)": 0.64, "ωB97M-V": 0.52}, "log10_rate_constant_per_second": {"r²SCAN+rVV10": [11.4, 12.4, 13.0, "at once"], "rev-vdW-DF2": [12.2, 13.0, "at once", "at once"], "optB88-vdW": [10.3, 11.5, 12.2, 12.7], "HSE06-D3(BJ)": [8.6, 10.1, 11.1, 11.8], "ωB97M-V": [10.0, 11.2, 12.0, 12.6], "spread": [3.6, 2.9, null, null]}}, "log10_share_of_sites_taken_if_it_did_not_react": {"r²SCAN+rVV10": [-7.3, -8.3, -8.9, -9.4], "rev-vdW-DF2": [-8.1, -8.9, -9.5, -9.8], "optB88-vdW": [-6.1, -7.3, -8.1, -8.7], "HSE06-D3(BJ)": [-4.5, -6.0, -7.0, -7.7], "ωB97M-V": [-5.9, -7.1, -7.9, -8.5], "spread": [3.6, 2.9, 2.5, 2.1]}}, "reactions": [{"equation": "Si–H* + HfCl₄ → Si–Cl* + HfHCl₃", "vibrations": "calculated", "over_its_transition_state_from_the_bound_molecule": {"log10_prefactor_per_second_at_250_C": 12.0, "arrhenius_activation_energy_eV_at_250_C": {"r²SCAN+rVV10": 1.14, "rev-vdW-DF2": 1.07, "optB88-vdW": 1.12, "HSE06-D3(BJ)": 1.12, "ωB97M-V": 1.22}, "log10_rate_constant_per_second": {"r²SCAN+rVV10": [-1.5, 1.1, 2.8, 4.1], "rev-vdW-DF2": [-0.7, 1.8, 3.4, 4.6], "optB88-vdW": [-1.3, 1.3, 3.0, 4.2], "HSE06-D3(BJ)": [-1.3, 1.2, 3.0, 4.2], "ωB97M-V": [-2.5, 0.3, 2.2, 3.5], "spread": [1.8, 1.5, 1.2, 1.1]}}, "log10_reverse_rate_constant_per_second": {"r²SCAN+rVV10": [10.7, 11.0, 11.2, 11.4], "rev-vdW-DF2": [11.1, 11.3, 11.5, 11.6], "optB88-vdW": [10.9, 11.1, 11.3, 11.5], "HSE06-D3(BJ)": [10.5, 10.9, 11.1, 11.2], "ωB97M-V": [9.2, 9.8, 10.2, 10.5], "spread": [1.9, 1.5, 1.3, 1.1]}, "desorption_of_its_by_product": {"log10_prefactor_per_second_at_250_C": 17.3, "arrhenius_activation_energy_eV_at_250_C": {"r²SCAN+rVV10": 0.55, "optB88-vdW": 0.56, "HSE06-D3(BJ)": 0.72, "ωB97M-V": 0.6}, "log10_rate_constant_per_second": {"r²SCAN+rVV10": [10.7, 12.0, 12.9, "at once"], "rev-vdW-DF2": [12.0, "at once", "at once", "at once"], "optB88-vdW": [10.6, 11.9, 12.8, "at once"], "HSE06-D3(BJ)": [8.8, 10.4, 11.5, 12.3], "ωB97M-V": [10.1, 11.5, 12.4, 13.1], "spread": [3.2, null, null, null]}}, "log10_chance_that_a_colliding_molecule_reacts_before_it_leaves": {"r²SCAN+rVV10": [-13.2, -11.3, -10.2, -9.3], "rev-vdW-DF2": [-13.0, -11.3, -10.1, -9.3], "optB88-vdW": [-12.0, -10.3, -9.2, -8.5], "HSE06-D3(BJ)": [-11.7, -9.4, -8.2, -7.6], "ωB97M-V": [-12.6, -10.9, -9.8, -9.0], "spread": [1.5, 1.9, 2.0, 1.7]}, "log10_rate_per_site_per_second_if_it_were_the_only_reaction": {"r²SCAN+rVV10": [-9.1, -7.2, -6.1, -5.3], "rev-vdW-DF2": [-8.8, -7.2, -6.1, -5.2], "optB88-vdW": [-7.9, -6.2, -5.2, -4.5], "HSE06-D3(BJ)": [-7.6, -5.3, -4.2, -3.5], "ωB97M-V": [-8.4, -6.8, -5.8, -5.0], "spread": [1.5, 1.9, 1.9, 1.8]}}, {"equation": "Ge–H* + HfCl₄ → Ge–Cl* + HfHCl₃", "vibrations": "calculated and estimated", "over_its_transition_state_from_the_bound_molecule": {"log10_prefactor_per_second_at_250_C": 12.2, "log10_rate_constant_per_second": {"r²SCAN+rVV10": [-2.1, 0.6, 2.5, 3.8], "rev-vdW-DF2": [-0.5, 1.9, 3.6, 4.8], "optB88-vdW": [-0.7, 1.8, 3.5, 4.7], "HSE06-D3(BJ)": [-2.1, 0.6, 2.5, 3.8], "ωB97M-V": [-3.7, -0.7, 1.4, 2.9], "spread": [3.2, 2.6, 2.2, 1.9]}}, "log10_rate_per_site_per_second_if_it_were_the_only_reaction": {"r²SCAN+rVV10": [-10.8, -8.0, -6.5, -5.6], "rev-vdW-DF2": [-9.5, -7.2, -5.9, -5.1], "optB88-vdW": [-9.0, -6.5, -5.0, -4.1], "HSE06-D3(BJ)": [-9.5, -6.8, -5.1, -4.1], "ωB97M-V": [-10.0, -7.9, -6.6, -5.7], "spread": [1.8, 1.5, 1.6, 1.6]}}, {"equation": "Ge–H* + HfCl₄ → Ge–HfCl₃* + HCl", "vibrations": "calculated and estimated", "over_its_transition_state_from_the_bound_molecule": {"log10_prefactor_per_second_at_250_C": 13.1, "log10_rate_constant_per_second": {"r²SCAN+rVV10": [-3.8, -0.6, 1.6, 3.2], "rev-vdW-DF2": [-2.9, 0.2, 2.2, 3.7], "optB88-vdW": [-3.6, -0.4, 1.8, 3.3], "HSE06-D3(BJ)": [-3.5, -0.3, 1.8, 3.4], "ωB97M-V": [-6.0, -2.4, 0.1, 1.9], "spread": [3.1, 2.6, 2.1, 1.8]}}, "log10_rate_per_site_per_second_if_it_were_the_only_reaction": {"r²SCAN+rVV10": [-11.4, -9.1, -7.5, -6.3], "rev-vdW-DF2": [-11.0, -8.8, -7.3, -6.1], "optB88-vdW": [-9.8, -7.8, -6.5, -5.4], "HSE06-D3(BJ)": [-8.1, -6.4, -5.3, -4.4], "ωB97M-V": [-11.9, -9.5, -7.8, -6.6], "spread": [3.8, 3.1, 2.5, 2.2]}}]}, "run_times": ["placing of the adsorbate's starts, by geometry alone: 3 s on 4 vCPUs (AMD EPYC).", "relaxations with a learned potential, and not DFT, 2 runs (85 atoms): 1 to 18 s each on one shared H100.", "anneals by molecular dynamics, and relaxations with a learned potential, and not DFT, 4 runs (80 to 85 atoms): 40 to 57 s each on one shared H100.", "search for poses with the learned potential PET-MAD-S 1.6.0 and D3 (85 atoms): 612 s on 16 vCPUs (Intel Xeon).", "r²SCAN+rVV10 relaxation, with the learned potential PET-MAD choosing the steps, 15 runs (80 to 85 atoms): 44 to 201 s each on 16 vCPUs (AMD EPYC, Intel Xeon).", "r²SCAN+rVV10 single point, with a search for lower electronic states, 19 runs (80 to 85 atoms): 87 to 471 s each on 16 vCPUs (AMD EPYC, Intel Xeon).", "r²SCAN+rVV10 relaxation of a molecule in the DFT code, with the learned potential PET-MAD choosing the steps, 4 runs (2 to 5 atoms): 25 to 84 s each on 8 vCPUs (AMD EPYC, Intel Xeon).", "r²SCAN+rVV10 single point of a molecule in the DFT code, with a search for lower electronic states, 4 runs (2 to 5 atoms): 30 to 162 s each on 8 vCPUs (AMD EPYC, Intel Xeon).", "search for the step's paths with the learned potential PET-MAD and D3(BJ), 5 runs (85 atoms): 1,087 to 3,346 s each on 16 vCPUs (AMD EPYC, Intel Xeon).", "first guesses at the step's saddles with the learned potential PET-MAD and D3(BJ), 5 runs (85 atoms): 131 to 346 s each on 16 vCPUs (AMD EPYC, Intel Xeon).", "searches for saddles and their ends with a learned potential, and not DFT, 15 runs (85 atoms): 13 to 116 s each on one shared H100.", "turning groups about their bonds, with no energies, 5 runs: 2 s each on 4 vCPUs (AMD EPYC, Intel Xeon).", "checks of the proposed structures with the learned potential PET-MAD and D3(BJ), 5 runs (85 atoms): 77 to 144 s each on 8 vCPUs (AMD EPYC).", "r²SCAN+rVV10 search for saddles and their ends in the DFT code, with the learned potential PET-MAD choosing the steps, 3 runs (85 atoms): 707 to 3,310 s each on 32 vCPUs (AMD EPYC, Intel Xeon).", "rev-vdW-DF2 single point of a molecule in the DFT code, with a search for lower electronic states, 4 runs (2 to 5 atoms): 18 to 27 s each on 8 vCPUs (AMD EPYC, Intel Xeon).", "optB88-vdW single point of a molecule in the DFT code, with a search for lower electronic states, 4 runs (2 to 5 atoms): 11 to 30 s each on 8 vCPUs (AMD EPYC, Intel Xeon).", "HSE06-D3(BJ) single point of a molecule in the DFT code, with a search for lower electronic states, 4 runs (2 to 5 atoms): 21 to 47 s each on 8 vCPUs (AMD EPYC, Intel Xeon).", "ωB97M-V single point of a molecule in the DFT code, with a search for lower electronic states, 4 runs (2 to 5 atoms): 46 to 86 s each on 8 vCPUs (AMD EPYC, Intel Xeon).", "rev-vdW-DF2 single point, with a search for lower electronic states, 2 runs (80 to 85 atoms): 50 to 73 s each on 16 vCPUs (AMD EPYC).", "optB88-vdW single point, with a search for lower electronic states, 2 runs (80 to 85 atoms): 70 to 107 s each on 16 vCPUs (AMD EPYC, Intel Xeon).", "HSE06-D3(BJ) single point, with a search for lower electronic states, 2 runs (80 to 85 atoms): 330 to 482 s each on 16 vCPUs (AMD EPYC).", "ωB97M-V single point, with a search for lower electronic states, 2 runs (80 to 85 atoms): 2,163 to 2,524 s each on 16 vCPUs (AMD EPYC, Intel Xeon).", "rev-vdW-DF2 single points on 4 structures in the DFT code, with a search for lower electronic states, 3 runs (85 atoms): 259 to 814 s each on 16 vCPUs (AMD EPYC, Intel Xeon).", "optB88-vdW single points on 4 structures in the DFT code, with a search for lower electronic states, 3 runs (85 atoms): 347 to 688 s each on 16 vCPUs (Intel Xeon).", "HSE06-D3(BJ) single points on 4 structures in the DFT code, with a search for lower electronic states, 3 runs (85 atoms): 2,043 to 5,842 s each on 16 vCPUs (AMD EPYC, Intel Xeon).", "ωB97M-V single points on 4 structures in the DFT code, with a search for lower electronic states, 3 runs (85 atoms): 7,764 to 19,164 s each on 16 vCPUs (AMD EPYC, Intel Xeon).", "r²SCAN+rVV10 force constants by finite differences in the DFT code, 10 runs (80 to 85 atoms): 120 to 2,337 s each on 16 vCPUs (AMD EPYC, Intel Xeon).", "r²SCAN+rVV10 force constants by finite differences in the DFT code, 2 runs (5 atoms): 136 to 195 s each on 8 vCPUs (AMD EPYC, Intel Xeon)."]}